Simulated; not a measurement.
{"formula": "Mg(OH)2", "space_group": "P-3m1", "property": "the optical frequencies, with the atoms that move in each", "method": {"name": "lattice dynamics at Γ, starting from the crystal as relaxed in PBEsol", "program": "our DFT code", "run_in": "PBEsol", "as_run": ["Our DFT code calculated the vibrations at Γ by perturbation theory in PBEsol, for the relaxed crystal."], "in_general": "The harmonic frequencies at the zone centre of the primitive cell are calculated in the ground state's own method and magnetic order, for a metal or an insulator. They leave out the longitudinal shift, anharmonicity and the rest of the zone, so they can't show that a crystal is stable. Against 15 or more crystals' measurements, r²SCAN's and HSE06's highest frequency was typically 2 or 3% off, more if soft. Our DFT code gives the force constants, or VASP the forces on displaced atoms, from which our own scripts take them. The scripts impose the crystal's symmetry and the acoustic sum rule, and find the modes."}, "notes": ["Our DFT code calculated the vibrations at Γ by perturbation theory in PBEsol, for the relaxed crystal."], "values": {"lowest_optical_vibration_at_Γ_in_cm⁻¹": 278, "highest_vibration_at_Γ_without_the_longitudinal_shift_in_cm⁻¹": 3675}, "structure": {"cell": {"a": 3.151, "c": 4.579}, "sites": [["Mg", "1a", 0, 0, 0], ["O", "2d", "1/3", "2/3", 0.2267], ["H", "2d", "1/3", "2/3", 0.4395]], "relaxed_in": "PBEsol", "starting_structure": "a measured one from the Crystallography Open Database"}, "notes_on_the_results": {"notes": ["Optical vibrations at Γ in cm⁻¹, each with the element that has the largest share of its kinetic energy: 278 (×2, 99% O), 366 (×2, 58% Mg), 390 (×2, 95% H), 447 (94% O), 472 (58% Mg), 857 (×2, 99% H), 3613 (94% H), 3675 (94% H). In a polar crystal these are the transverse frequencies.", "Each element's frequency in cm⁻¹, if one of its atoms moved in every primitive cell, all in step, with the other atoms held, as a root mean square over sites and directions: Mg 310, O 593 and H 2113. That leaves out the forces between an atom and its own copies, the nearest 3.2 Å away, so an atom that moved alone could be far faster. The root mean square of all the frequencies at Γ, with the three acoustic ones as zero, is 1395 cm⁻¹."]}, "run_times": {"this_calculation": ["Our DFT code, PBEsol DFPT Γ-point phonons with their ground state (5 atoms, 245 k-points): 5 s on 4 vCPUs (Intel Xeon)."]}}